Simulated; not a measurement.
{"formula": "MgAg2", "space_group": "Cmcm", "property": "optical response and colour of a metal", "method": {"name": "r²SCAN", "program": "dft", "known_error": "In our tests on 21 metals, its reflectance near 633 nm missed the measured one by 4 percentage points in the median, but by 19 to 28 in copper, TiN and AuAl₂, and in an earlier test by 38 in VN."}, "notes": ["The spectrum is that of independent particles, without local fields or spin–orbit coupling. The free electrons' damping isn't calculated, but taken as 0.1 eV. The transitions between bands are smeared by 0.1 eV, and their lifetimes, which would smooth peaks and dips, are left out.", "A reflectance is a flat surface's at normal incidence, and the colour is that of its mirror reflection in daylight. They and ε are means over polarisations. The film is free-standing and has that mean ε, and the sunlight is AM1.5G. The sphere is far smaller than the wavelength, and a value for a range is a mean over photon energy. The dip is the lowest clear local minimum from 390 to 750 nm, and its place is only rough.", "r²SCAN puts the filled d bands of Ag too high, so any transitions from them begin too low, in a true metal by some tenths of an eV.", "The lowest plasmon is taken as the first energy at which ε₁ rises through zero with an ε₂ under 2, or under 5 if that zero is sharp. The strongest peak of energy loss can lie far higher."], "values": {"unscreened_plasma_energy_of_free_electrons_eV": 8.09, "least_unscreened_plasma_energy_over_polarisations_eV": 7.88, "polarisation_of_plasmon_and_onset": "none, as they are those of the mean ε", "lowest_plasmon_eV": 7.4, "interband_onset_eV": null, "reflectance_percent": {"450 nm": 79, "550 nm": 89, "633 nm": 91, "650 nm": 91}, "permittivity_at_633_nm": {"ε1": -20, "ε2": 5.0}, "dip_in_reflectance": {"wavelength_nm": 410, "reflectance_percent": 53}, "interband_ε2": {"0.5 eV": 51, "0.75 eV": 49, "1 eV": 25, "1.25 eV": 16, "1.5 eV": 9.7, "2 eV": 3.8, "3 eV": 3.9, "5 eV": 3.4}, "plasmonic_quality_−ε1/ε2_at_633_nm": 4.1, "colour_CIELAB": {"L*": 95, "a*": -2, "b*": 8, "C*": 8}, "sunlight_absorbed_by_an_opaque_piece_percent": 13, "daylight_through_a_10_nm_film_percent": 45, "width_of_hyperbolic_range_eV": 0.0, "absorption_of_a_small_sphere_in_water_um2_per_um3": {"400 to 700 nm": 27, "700 to 1350 nm": 1.2}, "mean_interband_ε2_from_800_to_2500_nm": 30}, "structure": {"cell": {"a": 8.9, "b": 4.949, "c": 4.818}, "sites": [["Mg", "4c", 0, 0.201, 0.25], ["Ag", "8g", 0.1662, 0.6902, 0.25]], "relaxed_in": "r²SCAN", "starting_structure": "a calculated one from the Materials Project"}, "ground_state": {"method": "r²SCAN", "program": "dft", "energy_above_hull_meV_per_atom": 13, "magnetic_order": "none"}, "notes_on_the_results": {"notes": ["The free electrons' plasma energy is 8.09 eV (7.9 along a, 7.9 along b and 8.4 along c). With the transitions between bands, the lowest plasmon lies at 7.40 eV, where the mean ε₁ rises through zero and ε₂, with the free electrons' part, is 1.2. By axis, the lowest plasmons are: 7.42 eV along a, 7.41 eV along b and 7.39 eV along c.", "Up to 8 eV, the mean ε₂ of the transitions between bands has local peaks of 63 at 0.6 eV and 5.3 at 3.2 eV. It is already over 1 at 0.3 eV, the lowest energy that is looked at, so no onset is given. A clear window, in which it stays under 1 just above the plasmon, is looked for only where the plasmon lies under 5 eV.", "At 633 nm, depending on the polarisation, it reflects 93% along a, 90% along b and 89% along c, a contrast of 4 points.", "Between 0.5 and 5 eV, a small sphere of it in water absorbs with its most prominent peak at 2.86 eV, where its cross-section for each volume is 101 μm² per μm³ and ε is −3.7 + 1.5i for the polarisation that absorbs most. The sphere's plasmon needs ε₁ near −3.5 and a small ε₂."]}, "run_times": {"this_property": ["r²SCAN single point with independent-particle optics (6 atoms, 640 k-points, 320-point k-mesh for the optics, 82 bands, k·p interpolation between the k-points): 62 s on 4 vCPUs (AMD EPYC)."]}}